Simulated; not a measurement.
{"formula": "Co3CuAl4", "space_group": "P4/mmm", "property": "plasma frequency and Fermi velocity", "method": {"name": "r²SCAN", "program": "The DFT code and BoltzTraP2 26.3.1", "known_error": "In our tests on 28 metals, its plasma frequencies missed the measured ones by 13% in the median and were mostly too high, most of all in the magnets Fe and FeSn, at 1.7 and 2.6 times the measured."}, "notes": ["BoltzTraP2 interpolated the bands from 3366 irreducible k-points. The sums over the Fermi surface are at 300 K, without spin–orbit coupling, averaged over magnetic domains. The plasma frequency is Drude's, unscreened. All electrons are taken to have one mean free path λ, which isn't calculated. Correlations that make electrons heavier are left out.", "These are the figures of the magnetic order that is given, and can change much with that order.", "The remaining notes are on the crystal's structure and ground state.", "r²SCAN puts the magnetic metals Cr, Fe and Co too low in energy beside many of their compounds, so one that has been made can seem unstable, most of all where that element is among its competing phases.", "r²SCAN can give a metal moments that are too large, or that the real one lacks, and can choose the wrong order."], "caution": "The crystal's structure or ground state is in some doubt; see the notes after the results.", "values": {"plasma_frequency_eV": 3.94, "rms_fermi_velocity_1e5_m_per_s": 5.57, "resistivity_times_mean_free_path_1e-16_ohm_m2": 18.4, "lowest_plasma_frequency_eV": 3.84, "highest_plasma_frequency_eV": 4.0, "resistivity_times_mean_free_path_along_best_axis_1e-16_ohm_m2": 18.0, "resistivity_times_mean_free_path_along_worst_axis_1e-16_ohm_m2": 19.3}, "structure": {"cell": {"a": 2.841, "c": 11.66}, "sites": [["Co", "1a", 0, 0, 0], ["Co", "2g", 0, 0, 0.2448], ["Cu", "1b", 0, 0, 0.5], ["Al", "2h", 0.5, 0.5, 0.1215], ["Al", "2h", 0.5, 0.5, 0.3637]], "relaxed_in": "r²SCAN", "starting_structure": "a calculated one from the Alexandria database"}, "ground_state": {"method": "r²SCAN", "program": "dft", "energy_above_hull_meV_per_atom": 5, "magnetic_order": "antiferromagnetic"}, "notes_on_the_results": {"notes": ["The plasma frequency is 4.00 eV in the ab plane and 3.84 along c, with a root mean square of 3.94. On their own k-mesh, these sums have 0.23 states per eV and atom at the Fermi level.", "The resistivity times λ is 18.0 × 10⁻¹⁶ Ω m² in the ab plane and 19.3 along c, with a harmonic mean of 18.4.", "The remaining notes are on the crystal's structure and ground state.", "In its magnetic order, a distortion strains the crystal by up to 1.0%, which is averaged out in the structure that is given."]}, "run_times": {"this_property": ["r²SCAN single point with band energies, 19 runs (16 atoms, 576 k-points, spin-polarised): from 36 s (bands at 90 k-points) to 79 s (bands at 421 k-points) on 16 vCPUs (AMD EPYC), summing to 17 min.", "BoltzTraP2, band interpolation and Boltzmann transport, 4 runs (16 atoms, 14 bands): from 6 s (90 irreducible k-points) to 16 s (1,243 irreducible k-points) on 4 vCPUs (AMD EPYC), summing to 36 s.", "BoltzTraP2, band interpolation and Boltzmann transport (16 atoms, 14 bands, 3,366 irreducible k-points): 51 s on 32 vCPUs (AMD EPYC).", "Together these used 5.0 vCPU-hours."]}}